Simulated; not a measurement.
{"formula": "La4N2Se3", "space_group": "C2/c", "property": "lattice thermal conductivity", "of": {"temperature_K": 600}, "method": {"name": "the phonons' Boltzmann equation with three-phonon, four-phonon and isotope scattering, and wave-like tunnelling between branches, on forces from r²SCAN+rVV10", "program": "The DFT code, phono3py 4.13 and FourPhonon 1.3, with our own scripts for the force constants", "known_error": "In our test of r²SCAN near 300 K on 44 crystals that are bonded in three dimensions, it lay typically 13% above single crystals' measured values and 50% above polycrystals', and one in ten was off by a factor of 2."}, "notes": ["The crystal is taken as perfectly ordered, and any mixing of its elements on one kind of site, as in a solid solution, would usually lower the conductivity, and greatly if their masses differ widely.", "The conductivity is a mean over directions, for the perfect lattice as it is at 0 K, whether or not that survives to this temperature.", "The force constants were fitted to the forces in 78 randomly displaced supercells, with Born charges found by perturbation theory with r²SCAN.", "The strongest bonds set the cubic forces' share, which says little of a loosely held atom.", "The carriers' medians are weighted by the heat that each mode carries, and that of the free path needn't be the product of the other two. These medians follow whichever modes still carry the heat, so more scattering can raise them.", "Branches are counted from the lowest at each wavevector.", "The phonons' mesh has 450 wavevectors, and a listed mode's share of the heat is that of all its equivalent wavevectors together. The modes nearest Γ also stand for the longer waves that the mesh misses, so their shares, and those of the lowest frequencies, depend on the mesh.", "Tunnelling between branches is in the conductivity, and is left out of the shares of the heat and of the medians.", "The grains' walls are taken to scatter every phonon. The values by axis within one grain have the bulk crystal's tunnelling.", "An element's sites are numbered in the order in which the structure lists them.", "Wavevectors q are in the reciprocal axes of the conventional cell.", "The remaining notes are on the crystal's structure and ground state.", "The gap in r²SCAN+rVV10 is typically 20 to 30% too narrow, by our tests."], "values": {"conductivity_W_per_m_K": 1.4, "conductivity_by_axis_W_per_m_K": {"a": 1.3, "b": 1.5, "c": 1.3}, "principal_conductivities_W_per_m_K": [1.2, 1.5, 1.5], "isotopically_pure_conductivity_W_per_m_K": 1.4, "conductivity_in_100_nm_grains_W_per_m_K": 1.2, "conductivity_by_axis_within_one_100_nm_grain_W_per_m_K": {"a": 1.1, "b": 1.2, "c": 1.1}, "frequency_below_which_heat_is_carried_in_100_nm_grains_cm-1": {"50%": 50, "90%": 170}, "percent_of_heat_by_the_lowest_three_branches_in_100_nm_grains": 62, "lattice_thermal_diffusivity_mm2_per_s": 0.86, "isochoric_heat_capacity_MJ_per_m3_K": 1.6, "heat_carriers": {"median_free_path_nm": 13, "median_speed_km_per_s": 2.2, "median_lifetime_ps": 5.1, "percent_of_heat_capacity_that_carries_half_the_heat": 0.99}, "frequency_below_which_heat_is_carried_cm-1": {"50%": 44, "90%": 152}, "percent_of_heat_by_frequency_cm-1": {"0 to 50": 59, "50 to 100": 23, "100 to 150": 8, "150 to 200": 3, "200 to 250": 0, "250 to 300": 0, "300 to 350": 0, "350 to 400": 3, "over 400": 4}, "percent_of_heat_by_branch": {"1": 20, "2": 27, "3": 23, "4": 3, "5": 2, "6": 1, "7 to 54": 24}, "modes_that_carry_the_most_heat": [{"branch": 2, "at": "q = (1/5, 0, 0)", "equivalent_wavevectors": 2, "frequency_cm-1": 12, "speed_km_per_s": 2.6, "lifetime_ps": 80, "percent_of_heat": 3.2}, {"branch": 3, "at": "q = (0, 1/5, 1/9)", "equivalent_wavevectors": 4, "frequency_cm-1": 37, "speed_km_per_s": 4.3, "lifetime_ps": 11, "percent_of_heat": 2.5}, {"branch": 2, "at": "q = (0, 0, 1/9)", "equivalent_wavevectors": 2, "frequency_cm-1": 13, "speed_km_per_s": 2.7, "lifetime_ps": 46, "percent_of_heat": 2.3}, {"branch": 2, "at": "q = (0, 1/5, 0)", "equivalent_wavevectors": 2, "frequency_cm-1": 16, "speed_km_per_s": 2.4, "lifetime_ps": 47, "percent_of_heat": 2.2}, {"branch": 3, "at": "q = (1/5, 1/5, 0)", "equivalent_wavevectors": 4, "frequency_cm-1": 37, "speed_km_per_s": 4.4, "lifetime_ps": 8.7, "percent_of_heat": 2.1}, {"branch": 3, "at": "q = (1/5, 1/5, 1/9)", "equivalent_wavevectors": 4, "frequency_cm-1": 45, "speed_km_per_s": 4.2, "lifetime_ps": 10, "percent_of_heat": 2.0}, {"branch": 1, "at": "q = (0, 0, 1/9)", "equivalent_wavevectors": 2, "frequency_cm-1": 13, "speed_km_per_s": 2.3, "lifetime_ps": 52, "percent_of_heat": 1.8}, {"branch": 3, "at": "q = (0, 1/5, 0)", "equivalent_wavevectors": 2, "frequency_cm-1": 31, "speed_km_per_s": 4.7, "lifetime_ps": 9.7, "percent_of_heat": 1.7}], "heat_capacity_weighted_anharmonic_linewidth_percent_of_frequency": 3.3, "cubic_forces_at_classical_thermal_displacements_percent_of_harmonic": 21, "four_phonon_percent_of_heat_carrying_phonons_scattering": 13, "tunnelling_percent_of_conductivity": 21}, "structure": {"cell": {"a": 13.347, "b": 10.342, "c": 6.57, "beta": 89.96}, "sites": [["La", "8f", 0.1255, 0.1816, 0.0295], ["La", "8f", 0.1647, 0.422, 0.5741], ["N", "8f", 0.2058, 0.3745, 0.9164], ["Se", "4e", 0, 0.4031, 0.25], ["Se", "8f", 0.1162, 0.1308, 0.5356]], "relaxed_in": "r²SCAN+rVV10", "starting_structure": "a calculated one from the Materials Project"}, "ground_state": {"method": "r²SCAN+rVV10", "program": "dft", "energy_above_hull_meV_per_atom": 0, "magnetic_order": "none"}, "notes_on_the_results": {"notes": ["The direction of the lowest principal value lies 44° from the normal to a and b.", "The conductivity would be 16% higher without four-phonon scattering, and unchanged in the relaxation-time approximation.", "Our own correction for the longest sound waves, which phono3py's mesh samples poorly, gives 10% of the conductivity.", "Tunnelling isn't calculated again for the mean values without four-phonon scattering, with one isotope of each element and in grains, but is held at 0.28 W/(m K).", "By the fitted force constants, the lowest optical mode at Γ is 70 cm⁻¹, with 73% of its kinetic energy on La (42% on La2 and 31% on La1) and 25% on Se (13% on Se1 and 12% on Se2); and the lowest mode of the waves that double the cell, at q = (1/2, 1/2, 0), is 41 cm⁻¹, moving the atoms mostly along c, with 74% of its kinetic energy on La (39% on La2 and 35% on La1) and 23% on Se (12% on Se1 and 11% on Se2).", "A separate calculation of its harmonic spectrum, by frozen waves, found no imaginary mode at its own wavevectors."]}, "run_times": {"this_property": ["Drawing of randomly displaced supercells: 2 s on 4 vCPUs (AMD EPYC).", "r²SCAN+rVV10 single point, 82 runs: from 13 s (54 atoms, 4 k-points) to 97 s (90 atoms, 9 k-points) on 16 vCPUs (AMD EPYC), summing to 48 min.", "r²SCAN DFPT permittivity and Born charges with their ground state (18 atoms, 32 k-points, further k-points of its own for the field's response): 44 s on 16 vCPUs (AMD EPYC).", "phono3py and FourPhonon, phonon Boltzmann transport with three-phonon scattering and randomly sampled four-phonon processes, after a fit of force constants to given forces (18 atoms, 450 three-phonon q-points): 6.0 min on 16 vCPUs (Intel Xeon).", "Together these used 15 vCPU-hours."]}}